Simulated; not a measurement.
{"material": "amorphous Hf₇₆Al₁₂Zr₁₂ oxide", "nominal_atomic_percent": {"Al": 4.08, "Hf": 25.85, "O": 65.99, "Zr": 4.08}, "how_its_cells_were_made": "The learned potential PET-MAD-S 1.6 cooled 6 melts of about 99 atoms (starting temperature 4000 to 4500 K) at 87 to 99 K/ps, with its pressure corrected to DFT's, to 45% of their starting temperature, and then to 300 K in a few ps. VASP, in r²SCAN+rVV10 without spin, then relaxed each glass's atoms and volume at 0 K. Springs kept the hot anions from pairing. So fast a quench leaves more disorder than a real glass has, and the composition may really crystallise or unmix.", "cell": "Number 6 of 6. One cell's values scatter about the glass's.", "atoms_in_the_cell": {"Al": 4, "Hf": 25, "O": 64, "Zr": 4}, "structure": {"method": "A learned potential's quench, last relaxed in r²SCAN+rVV10 by our DFT code.", "cubic_cell_side_angstrom": 10.547, "positions_angstrom": {"Al": [[4.9, 2.68, 2.7], [4.65, 4.19, 4.87], [2.17, 2.36, 3.41], [7.52, 10.49, 5.77]], "Hf": [[4.9, 1.76, 10.37], [7.98, 5.22, 6.19], [4.96, 7.1, 6.05], [7.48, 8.25, 7.84], [0.02, 5.67, 8.26], [10.2, 0.04, 2.77], [10.09, 0.02, 7.75], [2.78, 4.62, 1.46], [2.49, 2.13, 7.38], [3.18, 5.22, 8.84], [0.76, 2.4, 10.53], [6.71, 10.26, 2.36], [3.19, 10.28, 4.34], [8.38, 2.93, 9.51], [2.15, 8.21, 7.81], [9.46, 5.26, 0.81], [7.93, 3.06, 2.97], [9.63, 8.57, 0.13], [9.93, 2.56, 5.52], [5.85, 5.44, 10.49], [10.09, 7.81, 5.56], [4.4, 7.78, 2.64], [5.25, 8.81, 10.27], [7.39, 6.75, 2.9], [1.66, 5.07, 5.49]], "O": [[8.81, 1.09, 6.41], [1.58, 2.95, 1.85], [3.61, 8.66, 0.9], [3.82, 5.87, 0.08], [0.65, 1.57, 6.8], [0.78, 9.22, 9.2], [3.52, 9.39, 8.92], [6.3, 8.35, 1.7], [2.3, 3.8, 10.1], [1.74, 1.26, 9.12], [6.02, 4.58, 6.01], [3.6, 5.65, 5.31], [10.13, 4.49, 6.45], [3.79, 1.48, 3.44], [9.21, 3.02, 1.03], [8.33, 3.65, 4.86], [9.1, 6.76, 7.28], [0.79, 8.72, 1.25], [5.79, 5.97, 1.85], [8.37, 6.71, 4.73], [7.66, 4.69, 10.37], [7.74, 10.36, 4.04], [4.04, 3.11, 6.22], [2.62, 8.52, 3.54], [6.11, 9.58, 8.63], [10.24, 4.14, 9.58], [1.09, 6.74, 6.64], [9.64, 6.69, 9.84], [6.48, 1.77, 2.17], [4.94, 9.71, 3.42], [6.61, 6.63, 7.08], [5.66, 7.11, 4.14], [3.68, 8.76, 6.14], [1.63, 6.6, 9.05], [8.66, 9.92, 1.51], [9.71, 1.48, 9.22], [3.15, 0.62, 6.21], [8.74, 9.22, 6.47], [1.46, 0.65, 3.68], [8.78, 9.34, 9.04], [8.98, 7.2, 1.65], [4.31, 1.59, 8.38], [6.26, 9.06, 6.25], [7.84, 3.76, 7.7], [9.52, 1.8, 3.58], [5.04, 4.29, 8.85], [1.94, 4.25, 7.45], [6.39, 7.22, 9.72], [3.3, 0.96, 0.62], [3.83, 6.84, 7.77], [2.96, 6.34, 2.55], [10.39, 8.81, 3.82], [8.25, 4.96, 2.5], [0.55, 0.61, 1.0], [0.82, 5.56, 1.47], [1.26, 3.21, 4.74], [5.78, 0.04, 0.46], [4.68, 3.39, 1.04], [6.63, 2.09, 9.3], [5.96, 3.63, 3.71], [0.76, 9.23, 6.63], [0.53, 6.28, 4.31], [6.17, 1.07, 6.42], [3.46, 3.85, 3.37]], "Zr": [[5.84, 2.97, 7.37], [1.14, 7.3, 2.68], [2.13, 10.02, 0.08], [4.8, 10.27, 7.22]]}}, "density": {"method": "The volume that VASP's r²SCAN+rVV10 gave after the learned potential's quench.", "known_error": "It was 4% from the measured density (root mean square) in 45 oxide glasses and dense films.", "g_per_cm3": 8.43}, "thermal_conductivity": {"method": "Calculated by the harmonic theory of Allen and Feldman, in r²SCAN+rVV10 without spin, by our plane-wave PAW DFT code. That relaxed the cell's atoms again at its volume, to 0.003 eV/Å, and found its force constants by perturbation theory, at 500 eV and Γ. They were interpolated to 4×4×4 wavevectors, with the long-ranged forces of the Born charges. A mode's diffusivity sums its couplings to the others by the heat flux, and we gave that sum's delta function a Gaussian's standard deviation of 1.2 meV, which is four spacings of the lower half of the modes. The modes have Bose–Einstein statistics, and the structure is frozen at every temperature. Anharmonicity, the long free paths of sound waves, any electrons' heat and a film's interfaces are left out.", "known_error": "It usually reads low, and it failed its check on films. For about 55 bulk oxide glasses at room temperature, it gave a median 0.8 of the measured value, and 0.65 to 1.1 for eight in ten. About a quarter of those were measured as diffusivities, which we multiplied by our own heat capacities. For 19 oxide and nitride films the median was 0.8 too, but that range was 0.5 to 1.6, and it predicted the changes between one laboratory's films no better than assuming none. In–Zn and In–Ga–Zn oxides read 0.45 to 0.75, and no oxide of Hf or Zr could be checked. Other temperatures are nearly unchecked, and the cold values can be much lower still, as Si₃N₄'s was at 100 K.", "at_300_k_w_per_m_k": 0.902, "along_x_y_and_z_at_300_k_w_per_m_k": [0.933, 0.887, 0.885], "by_temperature_w_per_m_k": {"100 K": 0.429, "150 K": 0.604, "200 K": 0.736, "250 K": 0.833, "300 K": 0.902, "400 K": 0.988, "500 K": 1.04, "600 K": 1.06}}, "dielectric_response": {"method": "Perturbation theory in r²SCAN+rVV10 by our DFT code, on a shifted 2×2×2 mesh, with the ions' part from the harmonic modes at Γ. One soft mode can dominate that part in a cell.", "known_error": "These weren't themselves checked against measurements. In 356 oxide cells both constants were a median 2% above those of a method in VASP, whose static constant erred by about 25% against measured oxides. That one was 1.6 to 1.8 times too high for five of nine films with much La or Zr, and only 0.4 to 0.6 of the four highest measured constants, those of Nb₂O₅, SrTa₂O₆, LaLuO₃ and a bismuth borate.", "electronic_dielectric_constant": 4.32, "static_dielectric_constant": 19.4, "mean_born_charges_e": {"Al": 3.09, "Hf": 5.03, "O": -2.47, "Zr": 4.92}}, "run_times": ["r²SCAN+rVV10 relaxation, perturbation theory with a field and Allen–Feldman sums in our DFT code (97 atoms): 711 s on 16 vCPUs (AMD EPYC)."]}